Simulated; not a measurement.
{"film": "amorphous In–Zn oxide (In:Zn = 1:5)", "defect": "an oxygen vacancy", "method": "Plane-wave PAW DFT in VASP 6.6.1, with the potentials In_d, Ga_d_GW, Zn, O and H, at 450 eV, in a periodic amorphous cell of about 72 metal atoms, made self-consistent at the one k-point (¼, ¼, ¼). Each run begins with a rough one in PBEsol, which in a charged cell gives a BRMIX warning, as it starts from neutral atoms. Every run is a single point at a structure that r²SCAN relaxed in our DFT code, in a cell that a learned potential had quenched. A defect's structure is a minimum from a search about one site. It needn't be the lowest there, nor its charge the stable one. The cell has one defect for about 100 O, and a uniform background cancels any charge. Its O are matched to the perfect film's by the least movement, which also names any vacant site, and a distance from the defect is from the nearest of that site and its H. The O K edge is the absorption of X-rays by one O's 1s electron, in the dipole approximation, as the mean of three polarisations. The cell is made self-consistent, without spin, with a whole 1s electron or half of one taken from that O and from the cell, in the meta-GGA r²SCAN or LAK. With that density held, the empty levels are found at four special k-points. A line's energy is its level, plus the cost in total energy of the whole hole in the same functional, plus one constant for each method, which puts crystalline ZnO's highest peak at 537.6 eV, the median of seven published spectra, which span 1.1 eV. Lines are Gaussians, 1 eV wide at half height, and there are no vibrations or excitations of a second electron. Everything is for 528 to 548 eV. The edge is where the cross-section first reaches 0.25 Mb, the mean energy is weighted by it, and a peak is a maximum that stands out by 3% of the highest. An initial-state shift is the depth of r²SCAN's 1s level with no hole, less the mean in the perfect cell. For that, the levels of the half of the atoms that lie furthest from the defect are aligned with the perfect cell's. The O is the hydroxyl's, or at a vacancy the one within 4 Å whose level the vacancy changes most, up or down. It's compared with the O at the same site of the perfect film. A film's spectrum would be the mean over all its O. The initial-state shifts aren't corrected for the charged defect's periodic images or background. In, Ga and Zn count as bonded to O within 2.65, 2.35 and 2.5 Å, and to H within 2.45, 2.2 and 2.25, and H to O within 1.3.", "film's_making": "The film is modelled by 6 cubic, periodic and stoichiometric cells of 150 atoms, with no surface and no hydrogen of their own. A learned potential cooled each from a melt, at 30 K/ps from 1,900 to 700 K, at no pressure. Most compositions were cooled more slowly, but those like this one then tend to crystallise. 2 more of this film's cells were dropped for beginning to crystallise. r²SCAN relaxed the cells to zero pressure, though a cube keeps a shear stress of about 1 GPa, and aged them: it put a vacancy (neutral, and +2) or a proton at each O, or a hydride beside each metal atom, relaxed, undid that and relaxed again, and kept any form that was over 0.04 eV lower with no O–O or metal–metal bond. A wider search can still find lower ones. A sputtered or ALD film isn't made so, and its structure may differ.", "known_errors": "At three sites in r²SCAN with a whole hole, a 3×3×3 mesh in place of the four k-points changed the cross-section by 1% on average, and moved the edge and peaks by at most 0.1 eV, though a faint peak can come or go. No larger cell was tried, and no second code has repeated a spectrum.", "lab_check": "Six measured peaks of crystalline β-Ga₂O₃, In₂O₃ and Mg(OH)₂ were compared with our nearest ones. On the scale that we had fixed beforehand, from the highest peaks of ZnO and MgO, r²SCAN's with a whole hole were 1.0 eV off on average, or 30% of the peaks' spacing, which misses our bar of 15%. That matched different peaks of MgO, so after seeing the spectra we set the scale here on ZnO alone. On it the miss is 0.5 eV (15%) with a whole hole in either functional, which is no fresh test. Half a hole does as well on the oxides, but gives no separate first peak in the hydroxide. The heights weren't checked, and we found no measured spectrum of a film like these or of a defect.", "series": "O K edges: oxygen vacancies in amorphous In–Zn oxide (In:Zn = 1:5)", "cell": {"name": "cell 3, site 128", "atoms_with_no_defect": "In12 Zn60 O78", "side_Å": 12.24, "film's_density_g/cm³": 5.92}, "charge": "+2", "metals_about_the_vacant_site_in_the_perfect_film": "In2Zn2", "atoms_within_4_Å_of_the_defect_or_described_below,_by_their_numbers_in_this_cell,_xyz_in_Å": "the vacant site: 0.00 0.00 0.00; Zn 31: 0.61 1.93 0.14; O 105: -0.68 1.87 -1.41; In 11: -2.29 0.73 -0.41; O 112: 1.18 1.29 1.85; Zn 48: 0.26 -1.84 1.79; O 86: -2.01 1.34 1.54; O 80: 0.86 -1.64 -2.21; In 2: 2.43 -0.29 -1.55; O 107: 2.17 1.73 -1.00; O 145: 2.81 -1.24 0.31; O 99: -1.58 -1.74 2.17; O 100: -2.23 -0.24 -2.30; Zn 44: 2.62 -0.20 2.01; O 118: 0.51 -3.27 0.59; Zn 41: -0.06 -3.11 -1.28; Zn 19: -0.43 1.96 2.76; Zn 25: -0.81 -1.17 -3.26; Zn 40: -2.26 -0.09 2.92; O 87: 1.43 -1.29 3.17; Zn 56: -1.48 1.45 -3.22; O 135: -3.71 -0.95 0.09; O 72: 0.17 3.81 0.44; O 76: -2.06 -3.16 -0.94; Zn 14: -2.84 -2.61 0.80", "O": "atom 105", "is": "the most changed O within 4 Å", "neighbours_(and_how_many_O_each_metal_has)": "Zn at 1.99 Å (4 O), Zn at 2.02 Å (4 O), Zn at 2.02 Å (4 O), In at 2.21 Å (5 O)", "from_the_defect_Å": 2.44, "in_the_perfect_film": "Zn at 1.90 Å (4 O), Zn at 1.90 Å (4 O), In at 2.09 Å (6 O)", "moved_from_there_Å": 1.02, "initial-state_shift_in_r²SCAN_eV": 0.36, "of_which_the_change_from_the_perfect_film_eV": 0.78, "absorption_in_the_perfect_film": {"cross-section_in_Mb_at_every_0.5_eV_from_528_eV": {"r²SCAN, whole hole": "0.00 0.00 0.00 0.00 0.01 0.04 0.11 0.24 0.44 0.61 0.68 0.73 0.76 0.78 0.77 0.70 0.70 0.82 0.86 0.83 0.79 0.71 0.63 0.58 0.52 0.50 0.50 0.47 0.42 0.37 0.34 0.34 0.34 0.36 0.38 0.36 0.32 0.31 0.32 0.33 0.37", "r²SCAN, half a hole": "0.00 0.00 0.00 0.01 0.04 0.09 0.18 0.31 0.48 0.59 0.67 0.73 0.83 0.86 0.74 0.69 0.79 0.89 0.96 0.98 0.96 0.90 0.85 0.77 0.71 0.69 0.66 0.58 0.51 0.46 0.43 0.42 0.43 0.45 0.43 0.39 0.36 0.35 0.35 0.39 0.41", "LAK, whole hole": "0.00 0.00 0.00 0.00 0.01 0.05 0.12 0.27 0.47 0.61 0.66 0.71 0.74 0.76 0.75 0.67 0.68 0.78 0.82 0.79 0.75 0.68 0.60 0.55 0.51 0.49 0.49 0.46 0.41 0.37 0.33 0.33 0.34 0.36 0.37 0.35 0.31 0.30 0.31 0.32 0.36"}, "peaks_in_eV_(and_Mb)": {"r²SCAN, whole hole": "534.7 (0.79), 536.9 (0.86), 544.9 (0.38)", "r²SCAN, half a hole": "534.3 (0.87), 537.4 (0.98), 544.5 (0.45)", "LAK, whole hole": "534.6 (0.77), 536.9 (0.82), 544.9 (0.37)"}, "edge_eV": {"r²SCAN, whole hole": 531.52, "r²SCAN, half a hole": 531.29, "LAK, whole hole": 531.45}, "mean_energy_eV": {"r²SCAN, whole hole": 538.43, "r²SCAN, half a hole": 538.6, "LAK, whole hole": 538.41}}, "absorption_with_the_defect": {"cross-section_in_Mb_at_every_0.5_eV_from_528_eV": {"r²SCAN, whole hole": "0.00 0.00 0.00 0.00 0.00 0.02 0.16 0.49 0.68 0.64 0.55 0.62 0.77 0.81 0.81 0.78 0.74 0.70 0.69 0.69 0.71 0.70 0.71 0.69 0.57 0.45 0.41 0.42 0.40 0.39 0.41 0.40 0.38 0.39 0.41 0.40 0.41 0.44 0.41 0.39 0.39", "r²SCAN, half a hole": "0.00 0.00 0.00 0.00 0.02 0.09 0.29 0.55 0.71 0.62 0.62 0.73 0.81 0.86 0.85 0.84 0.81 0.82 0.83 0.83 0.83 0.87 0.94 0.85 0.67 0.58 0.55 0.52 0.50 0.51 0.49 0.46 0.45 0.47 0.47 0.48 0.52 0.48 0.44 0.44 0.44", "LAK, whole hole": "0.00 0.00 0.00 0.00 0.00 0.04 0.25 0.57 0.64 0.57 0.52 0.63 0.77 0.80 0.79 0.75 0.71 0.65 0.63 0.65 0.68 0.67 0.69 0.67 0.55 0.44 0.40 0.41 0.39 0.38 0.40 0.39 0.37 0.37 0.40 0.40 0.40 0.43 0.41 0.38 0.38"}, "peaks_in_eV_(and_Mb)": {"r²SCAN, whole hole": "532.1 (0.68), 534.7 (0.81), 539.2 (0.72), 546.5 (0.44)", "r²SCAN, half a hole": "532.0 (0.71), 534.6 (0.86), 539.0 (0.94), 546.0 (0.52)", "LAK, whole hole": "531.8 (0.65), 534.6 (0.80), 539.2 (0.69), 546.5 (0.43)"}, "edge_eV": {"r²SCAN, whole hole": 531.15, "r²SCAN, half a hole": 530.93, "LAK, whole hole": 531.0}, "mean_energy_eV": {"r²SCAN, whole hole": 538.55, "r²SCAN, half a hole": 538.64, "LAK, whole hole": 538.5}}, "change_from_the_perfect_film_eV": {"edge": {"r²SCAN, whole hole": -0.37, "r²SCAN, half a hole": -0.36, "LAK, whole hole": -0.44}, "mean energy": {"r²SCAN, whole hole": 0.12, "r²SCAN, half a hole": 0.03, "LAK, whole hole": 0.09}}, "run_times": ["r²SCAN ground state, with core levels and field gradients, in VASP, 2 runs (149 to 150 atoms): 383 to 548 s each on 16 vCPUs (AMD EPYC).", "r²SCAN single point with a core hole, and its absorption at that density, in VASP, 2 runs (149 to 150 atoms): 1,613 to 1,857 s each on 16 vCPUs (AMD EPYC).", "r²SCAN single point with half a core hole, and its absorption at that density, in VASP, 2 runs (149 to 150 atoms): 1,083 to 1,550 s each on 16 vCPUs (AMD EPYC, Intel Xeon).", "LAK single point with a core hole, and its absorption at that density, in VASP, 2 runs (149 to 150 atoms): 1,278 to 1,389 s each on 16 vCPUs (AMD EPYC).", "LAK ground state, with core levels and field gradients, in VASP, 2 runs (149 to 150 atoms): 390 to 459 s each on 16 vCPUs (AMD EPYC)."]}